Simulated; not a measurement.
{"formula": "SrGe3Se4", "space_group": "Pm", "property": "relaxed structure and formation energy", "method": {"name": "r²SCAN+rVV10", "program": "dft", "known_error": "On compounds with a large volume per atom in our tests, it missed measured formation enthalpies by 0.06 eV per atom and volumes by 1.7% on average. Its competing phases and elements may have used one too. Put on one zero, their energies agreed within 0.13 meV per atom in nine of ten, but about one magnetic run in fifty ended in another state."}, "notes": ["The hull is built from a list of measured and predicted phases of these elements, in the same method. Most of those were relaxed by a learned potential and then loosely by DFT, which in a few left the potential's cell as it was.", "A label such as Ge1 counts that element's sites, in the structure's order.", "The formation energy is relative to fcc Sr (ferromagnetic in r²SCAN+rVV10, unlike the real metal; the moments lower that metal by about 8 meV per Sr atom), diamond Ge and trigonal Se.", "Our list of phases has no other structure of this formula, so none was compared."], "caution": "Some of these results are doubtful; see the notes after them.", "structure": {"cell": {"a": 4.351, "b": 3.996, "c": 11.337, "beta": 89.88}, "sites": [["Sr", "1a", 0, 0, 0], ["Ge", "1a", 0.22, 0, 0.4945], ["Ge", "1b", 0.5485, 0.5, 0.2872], ["Ge", "1b", 0.8113, 0.5, 0.7707], ["Se", "1a", 0.4437, 0, 0.7726], ["Se", "1a", 0.9353, 0, 0.2883], ["Se", "1b", 0.4992, 0.5, 0.07], ["Se", "1b", 0.8715, 0.5, 0.5558]], "relaxed_in": "r²SCAN+rVV10", "before_relaxation": {"source": "a calculated one from the Open Quantum Materials Database", "space_group": "Pm", "cell": {"a": 4.338, "b": 4.085, "c": 11.536, "beta": 91.03}, "sites": [["Sr", "1a", 0, 0, 0], ["Ge", "1a", 0.2138, 0, 0.5036], ["Ge", "1b", 0.5597, 0.5, 0.2796], ["Ge", "1b", 0.7869, 0.5, 0.7656], ["Se", "1a", 0.4123, 0, 0.767], ["Se", "1a", 0.9516, 0, 0.2868], ["Se", "1b", 0.5049, 0.5, 0.0611], ["Se", "1b", 0.8511, 0.5, 0.5511]]}}, "values": {"formation_energy_eV_per_atom": -0.719, "energy_above_hull_meV_per_atom": 76, "cohesive_energy_eV_per_atom": 3.84, "band_gap_eV": 0.67, "gap_is_direct": true, "least_direct_gap_eV": 0.67, "density_g_per_cm3": 5.24, "volume_Å3_per_atom": 24.64, "magnetic_order": "none", "dimensions_of_bonding": 3, "is_polar": true, "nearest_neighbours_Å": {"Ge–Se": 2.45, "Sr–Se": 3.06}, "neighbours": {"Sr": "7 Se at 3.06 to 3.54 Å and 2 Ge at 3.38 Å", "Ge1": "3 Se (2 at 2.60 and 1 at 2.65 Å) [GeSe₃ trigonal pyramid]", "Ge2": "3 Se (1 at 2.47 and 2 at 2.61 Å) [GeSe₃ trigonal pyramid]", "Ge3": "3 Se (1 at 2.45 and 2 at 2.56 Å) [GeSe₃ trigonal pyramid]", "Se1": "2 Ge at 2.56 Å (103° apart) and 2 Sr at 3.22 and 3.54 Å", "Se2": "3 Ge (2 at 2.61 and 1 at 2.65 Å) and 1 Sr at 3.28 Å", "Se3": "1 Ge at 2.47 Å and 4 Sr at 3.06 Å", "Se4": "3 Ge (1 at 2.45 and 2 at 2.60 Å)"}, "shortest_distances_of_other_pairs_Å": {"Ge–Ge": 3.4, "Sr–Sr": 4.0}, "lowest_mixture_of_other_formulas": [{"formula": "Sr2Ge2Se5", "space_group": "P2_1/c", "share_of_atoms": 0.562, "formation_energy_eV_per_atom": -1.252, "structure_is_from": "the Materials Project"}, {"formula": "GeSe", "space_group": "R-3m", "share_of_atoms": 0.375, "formation_energy_eV_per_atom": -0.242, "structure_is_from": "Alexandria"}, {"formula": "Ge", "share_of_atoms": 0.062}], "energy_above_that_mixture_meV_per_atom": 76}, "notes_on_the_results": {"notes": ["DFT reaches this structure both by itself and after a learned potential has taken the relaxation's first steps. No distortion of lower symmetry was looked for, except any that an order of spins or orbitals brings, so the crystal may be unstable against one.", "With a gap as narrow as this crystal's, r²SCAN+rVV10 can put the wrong valley lowest, as it does in Ge.", "Through its 7 Se, Sr shares faces with 2 Sr, edges with 2 Sr and 2 Ge, and corners with 4 Sr and 7 Ge. Through its 3 Se, Ge1 shares corners with 1 Sr and 6 Ge (Ge–Se–Ge 100 to 109°). Through its 3 Se, Ge2 shares edges with 2 Sr, and corners with 2 Sr and 4 Ge (Ge–Se–Ge 100 to 108°). Through its 3 Se, Ge3 shares corners with 4 Sr and 4 Ge (Ge–Se–Ge 103 to 109°).", "The GeSe in the mixture lies 29 meV per atom below a measured form, which is in space group Pnma (COD 1528768).", "No moments survive from a start with parallel spins.", "The band gap is direct, at the zone-boundary point k = (0.5, 0, 0). Here k is in the reciprocal axes of the conventional cell.", "At its size, the gap in r²SCAN+rVV10 is typically 20 to 40% too narrow, by our tests, and can be under half the real one."]}, "run_times": {"relaxation_and_ground_state": ["The learned potential PET-MAD, first guess at the structure, which DFT may not use (8 atoms): 15 s on 4 vCPUs (AMD EPYC).", "r²SCAN+rVV10 single point, 3 runs (8 atoms): from 21 s (50 k-points, spin-polarised) to 33 s (196 k-points) on 4 vCPUs (AMD EPYC), summing to 76 s.", "r²SCAN+rVV10 relaxation, 3 runs (8 atoms): from 20 s (32 k-points, 6 steps) to 35 s (50 k-points, 9 steps) on 4 vCPUs (AMD EPYC), summing to 79 s.", "r²SCAN+rVV10 single point with band energies (8 atoms, 120 k-points, bands at 196 k-points): 22 s on 16 vCPUs (AMD EPYC).", "r²SCAN+rVV10 single point with band energies (8 atoms, 120 k-points, bands at 5 k-points): 22 s on 4 vCPUs (Intel Xeon).", "Together these used 19 vCPU-minutes."]}}